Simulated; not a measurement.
{"formula": "Sb2Te3", "space_group": "C2/m", "property": "relaxed structure and formation energy", "method": {"name": "r²SCAN+rVV10", "program": "dft", "known_error": "On crystals of molecules or chains in our tests, it missed measured formation enthalpies by 0.07 eV per atom and volumes by 3% on average. Its competing phases and elements may have used any of our builds. Put on one zero, their energies agreed within 0.13 meV per atom in nine of ten, but about one magnetic run in fifty ended in another state."}, "notes": ["A learned potential took the relaxation's first steps, and DFT finished it. No distortion of lower symmetry was looked for, except any that an order of spins or orbitals brings, so the crystal may be unstable against one.", "The values with spin–orbit coupling rest on a further run, with no atom moved. All the others leave it out.", "The hull is built from a list of measured and predicted phases of these elements, in the same method. Most of those were relaxed by a learned potential and then loosely by DFT, which in a few left the potential's cell as it was.", "A label such as Sb1 counts that element's sites, in the structure's order.", "A crystal with this formula and space group has been made, but this one began from another, predicted structure, and needn't have the same arrangement of atoms.", "The formation energy is relative to rhombohedral Sb and trigonal Te.", "Its two gaps alone don't show whether spin–orbit coupling has inverted the bands.", "Without spin–orbit coupling, a narrow gap in r²SCAN+rVV10 of a compound of Sb, Te, Hg or Tl can be too wide as well as too narrow.", "With spin–orbit coupling a gap in r²SCAN+rVV10 is usually too narrow, unless the bands are inverted, so it needn't be nearer the real one than the gap without."], "caution": "Some of these results are doubtful; see the notes after them.", "values": {"formation_energy_eV_per_atom": -0.129, "energy_above_hull_meV_per_atom": 0, "cohesive_energy_eV_per_atom": 2.75, "band_gap_eV": 0.36, "gap_is_direct": false, "least_direct_gap_eV": 0.55, "density_g_per_cm3": 6.25, "volume_Å3_per_atom": 33.28, "magnetic_order": "none", "formation_energy_with_spin_orbit_eV_per_atom": -0.12, "band_gap_with_spin_orbit_eV": 0.24, "least_direct_gap_with_spin_orbit_eV": 0.46, "dimensions_of_bonding": 1, "is_polar": false, "nearest_neighbours_Å": {"Sb–Te": 2.85}, "neighbours": {"Sb1": "5 Te (1 at 2.85, 2 at 2.94 and 2 at 3.33 Å)", "Sb2": "6 Te at 2.98 to 3.16 Å [SbTe₆ octahedron, angles 85 to 95°]", "Te1": "3 Sb (2 at 2.98 and 1 at 2.99 Å)", "Te2": "5 Sb (1 at 2.85, 2 at 3.16 and 2 at 3.33 Å)", "Te3": "3 Sb (2 at 2.94 and 1 at 3.12 Å)"}, "shortest_distances_of_other_pairs_Å": {"Sb–Sb": 3.66}, "lowest_mixture_of_other_formulas": [{"formula": "Sb8Te9", "space_group": "R-3m", "share_of_atoms": 0.85, "formation_energy_eV_per_atom": -0.115}, {"formula": "Te", "share_of_atoms": 0.15}], "energy_above_that_mixture_meV_per_atom": -31}, "measured": ["Measured on Sb2Te3 (tetradymite, R-3m): band gap 0.3 eV (298 K).", "Measured on Sb2Te3 (phase not stated): band gap 0.3 eV (approximate value, p-type).", "Measured on Sb2Te3 (R-3m): band gap 0.28 eV.", "Measured on Sb2Te3 (R-3m): cohesive energy 2.53 eV per atom (heats of formation).", "Measured on Sb2Te3 (rhombohedral, R-3m): density 6.52 g/cm³ (298 K).", "Measured on Sb2Te3 (R-3m): density 6.52 g/cm³.", "Measured on Sb2Te3 (R-3m): density 6.44 g/cm³ (298 K).", "Measured on Sb2Te3 (rhombohedral, R-3m): formation enthalpy -56.5 kJ/mol (298 K).", "Measured on Sb2Te3 (R-3m): formation enthalpy -59.05 kJ/mol, or -0.1224 eV/atom (powder, 298 K, EMF with glycerol electrolyte).", "Measured on Sb2Te3 (rhombohedral, R-3m): formation enthalpy -56.5 kJ/mol, or -0.117 eV/atom (298 K).", "Measured on Sb2Te3 (R-3m): volume 31.97 Å³/atom (302 K, diffraction).", "Measured on Sb2Te3 (R-3m): volume 31.24 Å³/atom (diffraction)."], "structure": {"cell": {"a": 15.027, "b": 4.264, "c": 10.442, "beta": 95.76}, "sites": [["Sb", "4i", 0.1138, 0, 0.4514], ["Sb", "4i", 0.3021, 0, 0.8606], ["Te", "4i", 0.1225, 0, 0.9608], ["Te", "4i", 0.2798, 0, 0.3412], ["Te", "4i", 0.4718, 0, 0.7117]], "relaxed_in": "r²SCAN+rVV10", "before_relaxation": {"source": "a calculated one from the Alexandria database", "space_group": "C2/m", "cell": {"a": 15.169, "b": 4.309, "c": 10.578, "beta": 96.03}, "sites": [["Sb", "4i", 0.1151, 0, 0.4517], ["Sb", "4i", 0.3018, 0, 0.86], ["Te", "4i", 0.1229, 0, 0.9616], ["Te", "4i", 0.2811, 0, 0.3417], ["Te", "4i", 0.4709, 0, 0.7118]]}}, "notes_on_the_results": {"notes": ["With a gap as narrow as this crystal's, r²SCAN+rVV10 can put the wrong valley lowest, as it does in Ge.", "Through its 5 Te, Sb1 shares edges with 7 Sb, and corners with 2 Sb (Sb–Te–Sb 174°). Through its 6 Te, Sb2 shares edges with 7 Sb, and corners with 2 Sb (Sb–Te–Sb 174°).", "The strongest bonds, judged by their lengths, form chains, and the shortest contact between those is Sb–Te at 3.33 Å.", "Another structure of this formula, a measured one (COD 9007590) in space group R-3m, whose strongest bonds, judged by their lengths, form layers, lies 1 meV per atom above the crystal, which counts as a tie, and its volume is about 3% larger.", "No moments survive from a start with parallel spins.", "The band gap is indirect, from a point near k = (0.32, 0, −0.4) to the zone-boundary point k = (1, 0, 0). The least direct gap lies at a point near k = (1, 0.17, 0). Here k is in the reciprocal axes of the conventional cell."]}, "run_times": {"relaxation_and_ground_state": ["The learned potential PET-MAD, first guess at the structure, which DFT may not use (10 atoms): 14 s on 4 vCPUs (AMD EPYC).", "r²SCAN+rVV10 single point, 2 runs (10 atoms): 9 s (40 k-points) and 22 s (36 k-points, spin-polarised) on 4 vCPUs (AMD EPYC).", "r²SCAN+rVV10 relaxation, 2 runs (10 atoms): 15 s (60 k-points, 9 steps) and 17 s (120 k-points, 6 steps) on 16 vCPUs (AMD EPYC).", "r²SCAN+rVV10 single point with band energies, 4 runs (10 atoms, 80 k-points): from 6 s (bands at 17 k-points) to 13 s (bands at 133 k-points) on 16 vCPUs (AMD EPYC), summing to 42 s.", "r²SCAN+rVV10+SOC single point with band energies, 2 runs (10 atoms, 40 k-points): 16 s (bands at 12 k-points) and 25 s (with a search for the band edges over many further k-points) on 16 vCPUs (AMD EPYC).", "Together these used 34 vCPU-minutes."]}}